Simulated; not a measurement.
{"formula": "Mn5(SO3)2(SO4)(OH)4·2H2O", "space_group": "P2_1/m", "property": "band gap", "method": {"name": "HSE06, without phonons or spin–orbit coupling", "program": "dft"}, "notes": ["The least direct gap is taken within one spin.", "HSE06's band edges were sought on its k-mesh, at points where the ground state's bands lie at or near their edges, and where its own levels pointed to a narrower gap. So a place that symmetry doesn't fix is usually taken from those bands, and is only rough.", "Excitations within a partly filled d shell can absorb light far below this gap.", "Coordinates of k are in the reciprocal axes of the conventional cell.", "The remaining notes are on the crystal's structure and ground state.", "r²SCAN+U can choose the wrong magnetic order, or give one to a crystal that really has none."], "caution": "The crystal's structure or ground state is in some doubt; see the notes after the results.", "values": {"band_gap_eV": 4.8, "gap_type": "indirect, but nearly direct", "valence_top_at": "near k = (0.5, 0.21, −0.5)", "conduction_bottom_at": "Γ", "least_direct_gap_eV": 4.81, "least_direct_gap_at": "Γ", "sizes_of_the_largest_moments_within_atomic_spheres_μB": {"Mn": 4.25}}, "structure": {"cell": {"a": 7.584, "b": 8.572, "c": 10.863, "beta": 101.24}, "sites": [["Mn", "2e", 0.0541, 0.25, 0.1098], ["Mn", "4f", 0.0558, 0.0496, 0.36], ["Mn", "4f", 0.3092, 0.0511, 0.8943], ["H", "2e", 0.3134, 0.25, 0.3389], ["H", "2e", 0.3785, 0.25, 0.0797], ["H", "4f", 0.0306, 0.5624, 0.1321], ["H", "4f", 0.4107, 0.5153, 0.3354], ["H", "4f", 0.374, 0.6209, 0.4472], ["S", "2e", 0.2362, 0.25, 0.6129], ["S", "2e", 0.648, 0.25, 0.3107], ["S", "2e", 0.669, 0.25, 0.8851], ["O", "2e", 0.1857, 0.25, 0.3049], ["O", "2e", 0.2519, 0.25, 0.7559], ["O", "2e", 0.2702, 0.25, 0.0156], ["O", "2e", 0.5706, 0.25, 0.4258], ["O", "2e", 0.8477, 0.25, 0.3424], ["O", "2e", 0.8734, 0.25, 0.9306], ["O", "4f", 0.0375, 0.5232, 0.841], ["O", "4f", 0.1156, 0.108, 0.5672], ["O", "4f", 0.3178, 0.5571, 0.3757], ["O", "4f", 0.3983, 0.6079, 0.0495], ["O", "4f", 0.4155, 0.6078, 0.7622]], "relaxed_in": "r²SCAN+U (U = 1.7 eV on Mn)", "starting_structure": "a measured one from the Crystallography Open Database"}, "ground_state": {"method": "r²SCAN+U", "program": "dft", "energy_above_hull_meV_per_atom": 31, "band_gap_eV": 3.7, "magnetic_order": "ferrimagnetic", "kind_of_order_is_decided_in_this_method": false}, "notes_on_the_results": {"notes": ["Both edges belong to the majority spin.", "The remaining notes are on the crystal's structure and ground state.", "The magnetic order is undecided, since the lowest states are too close to rank with confidence."], "on_the_method": {"known_error": "We have no test on such salts of divalent manganese, and in our tests on ten ionic halides without moments, to which it gave 4 to 6 eV, HSE06 was 1.1 to 2.6 eV narrower than the measured band gap."}}, "run_times": {"this_property": ["HSE06 single point with band energies (64 atoms, 12 k-points, bands at 7 k-points, spin-polarised): 2.3 min on 32 vCPUs (Intel Xeon)."]}}